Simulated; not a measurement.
{"formula": "GdVO4", "space_group": "I4_1/amd", "property": "relaxed structure and ground state", "method": {"name": "HSEsol", "program": "dft", "in_general": "The crystal is relaxed with density functional theory in a plane-wave PAW code, using HSEsol, a hybrid of PBEsol with a quarter of exact exchange at short range, with spin. DFT starts from a learned potential's guess (PET-MAD or PET-OMat) where that lies near the starting structure, and from the starting structure too where the guess goes far. A few collinear magnetic orders are tried wherever a moment survives, and the relaxation keeps the starting symmetry unless such an order lowers it. All this is at 0 K, for perfectly ordered crystals, without zero-point energy, spin–orbit coupling, a Hubbard U or long-range dispersion forces. Here r²SCAN relaxes each crystal first and searches its magnetic orders. HSEsol then relaxes it again on a coarser k-mesh, and its energy is corrected to the usual mesh by the change that r²SCAN shows between the two. In HSE06, where we tested it, that leaves an error of about 2 meV per atom in an insulator, and up to 20 in a metal. Where both functionals give a crystal no moments and a gap of over 0.15 eV, and r²SCAN shows that the coarser mesh displaces its structure, that is corrected in the same way.", "caveats": ["HSEsol keeps HSE06's screening length, which HSE06's authors chose partly by its agreement with 13 solids' measured band gaps, and this crystal may have been among them."]}, "values": {"volume_Å3_per_atom": 13.4, "density_g_per_cm3": 5.62, "formation_energy_eV_per_atom": -3.171, "band_gap_eV": 4.62, "least_direct_gap_eV": 4.62, "magnetic_order": "antiferromagnetic", "net_spin_moment_μB_per_formula_unit": 0.0, "largest_atomic_spin_moment_μB": 6.88}, "structure": {"origin_choice": 2, "cell": {"a": 7.159, "c": 6.274}, "sites": [["Gd", "4a", 0, 0.75, 0.125], ["V", "4b", 0, 0.25, 0.375], ["O", "16h", 0, 0.0684, 0.2034]], "relaxed_in": "HSEsol", "starting_structure": "a measured one from the Crystallography Open Database", "before_relaxation": {"space_group": "I4_1/amd", "origin_choice": 2, "cell": {"a": 7.19, "c": 6.33}, "sites": [["Gd", "4a", 0, 0.75, 0.125], ["V", "4b", 0, 0.25, 0.375], ["O", "16h", 0, 0.06, 0.225]]}}, "measured": ["Measured at an unlisted temperature: a = 7.190 Å and c = 6.330 Å (Milligan and Vernon, Journal of Physical Chemistry 56, 145, 1952; COD 1527824). The relaxed volume is 1.7% smaller. In the measured cell, the relaxed fractional coordinates put every atom within 0.15 Å of its measured place."], "notes_on_the_results": {"notes": ["Relaxed GdVO₄: space group I4_1/amd, 12 atoms in the primitive cell, 13.40 Å³ per atom, 5.62 g/cm³", "Neighbours: Gd has 8 O (4 at 2.33 and 4 at 2.44 Å) [distorted GdO₈ triangular dodecahedron]. V has 4 O at 1.69 Å [VO₄ tetrahedron, angles 101 to 114°]. O has 1 V at 1.69 Å and 2 Gd at 2.33 and 2.44 Å. The shortest Gd–V distance is 3.14 Å, Gd–Gd 3.91 Å and V–V 3.91 Å.", "DFT ends in this structure both from the starting structure and from a learned potential's guess. Those two relaxations were in r²SCAN, from whose result HSEsol went on.", "Formation energy: −3.171 eV per atom, from ferromagnetic hcp Gd (space group P6_3/mmc), bcc V (space group Im-3m, ferromagnetic in the lowest state that our search found in HSEsol, unlike the real metal) and O₂ molecules.", "Magnetism: undecided, since HSEsol can't rank its best parallel and opposed orders. The results here are for the one that is antiferromagnetic, with no net moment. Spins are opposed in all of the Gd–Gd pairs at 3.91 Å. The spins form alternating (110) layers, 2.5 Å apart. The moments within atomic spheres, whose radii are about 0.4 of each atom's shortest bond and so grow with it, are Gd ±6.88 μB. r²SCAN searched the magnetic orders from six collinear starts, and its best with opposed spins was then relaxed in HSEsol, as were parallel spins. In HSEsol it lies 0.9 meV per Gd below them, which is too little to rank them. The order that can't be ranked against this one has a net moment. In r²SCAN itself, the best order with opposed spins lies 1.3 meV per Gd below parallel spins.", "r²SCAN had relaxed the crystal to 13.75 Å³ per atom.", "Band gap (HSEsol): 4.62 eV, direct, at Γ. On this structure r²SCAN's gap is 3.52 eV, and direct."]}, "run_times": {"this_calculation": ["r²SCAN single point, 14 runs (spin-polarised): from 5 s (12 atoms, 4×4×4 k-mesh) to 24 s (12 atoms, 6×6×6 k-mesh) on 4 vCPUs, summing to 2.8 min.", "r²SCAN relaxation, 2 runs (12 atoms, spin-polarised, 6 steps): 19 s (4×4×4 k-mesh) and 19 s (32 k-points) on 4 vCPUs (Intel Xeon).", "HSEsol single point, 5 runs (12 atoms, spin-polarised): from 32 s (32 k-points) to 99 s (3×3×3 k-mesh) on 16 vCPUs, summing to 4.9 min.", "PBEsol+U single point, 2 runs (12 atoms, 3×3×3 k-mesh, spin-polarised): 3 to 9 s each on 4 vCPUs (AMD EPYC).", "HSEsol relaxation, 2 runs (12 atoms, 3×3×3 k-mesh, spin-polarised, 6 steps): 2.7 to 5.6 min each on 16 vCPUs.", "r²SCAN single point with band energies (12 atoms, 256 k-points, bands at 60 k-points, spin-polarised): 13 s on 16 vCPUs (AMD EPYC).", "r²SCAN single point with band energies (12 atoms, 256 k-points, bands at 4 k-points, spin-polarised): 18 s on 4 vCPUs (AMD EPYC).", "Together these used 3.8 vCPU-hours."]}}